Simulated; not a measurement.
{"formula": "GeSi64", "space_group": "P-43m", "property": "electric field gradients and quadrupole couplings", "method": {"name": "r²SCAN", "program": "dft", "known_error": "In our tests on 74 crystals, 83 quadrupole couplings of various elements lay typically 10% from the measured ones, and within 25% four times in five, though small ones can be far off."}, "notes": ["The gradients are for atoms at rest. Vzz is the tensor's principal value of largest size. A site's number counts its element's sites in the structure's order."], "caution": "Some of these results are doubtful; see the notes after them.", "values": {"sites": {"Ge": {"Vzz_1e21_V_per_m2": 0.0}, "Si1": {"Vzz_1e21_V_per_m2": -1.8, "asymmetry": 0.0, "Vzz_axis": "along ⟨111⟩ (along its bonds to Ge and Si)"}, "Si2": {"Vzz_1e21_V_per_m2": 1.56, "asymmetry": 0.0, "Vzz_axis": "along ⟨111⟩ (towards a neighbouring Si)"}, "Si3": {"Vzz_1e21_V_per_m2": 0.1, "asymmetry": 0.0, "Vzz_axis": "along ⟨111⟩ (towards a neighbouring Si)"}, "Si4": {"Vzz_1e21_V_per_m2": -0.18, "asymmetry": 0.0, "Vzz_axis": "along ⟨111⟩ (towards a neighbouring Si)"}, "Si5": {"Vzz_1e21_V_per_m2": -2.17, "asymmetry": 0.17, "Vzz_axis": "along ⟨110⟩"}, "Si6": {"Vzz_1e21_V_per_m2": 0.11, "asymmetry": 0.87, "Vzz_axis": "along ⟨110⟩"}, "Si7": {"Vzz_1e21_V_per_m2": -0.12, "asymmetry": 0.49, "Vzz_axis": "at 45° to its shortest bond (to Si)"}, "Si8": {"Vzz_1e21_V_per_m2": 0.75, "asymmetry": 0.21, "Vzz_axis": "at 66° to its shortest bond (to Si)"}, "Si9": {"Vzz_1e21_V_per_m2": -0.33, "asymmetry": 0.67, "Vzz_axis": "at 24° to its shortest bond (to Si)"}}}, "structure": {"cell": {"a": 10.92}, "sites": [["Ge", "1a", 0, 0, 0], ["Si", "4e", 0.1324, 0.1324, 0.1324], ["Si", "4e", 0.2563, 0.2563, 0.2563], ["Si", "4e", 0.6249, 0.6249, 0.6249], ["Si", "4e", 0.7496, 0.7496, 0.7496], ["Si", "6f", 0.2546, 0, 0], ["Si", "6g", 0.2504, 0.5, 0.5], ["Si", "12h", 0.2504, 0.5, 0], ["Si", "12i", 0.1264, 0.1264, 0.6239], ["Si", "12i", 0.3765, 0.3765, 0.1245]], "relaxed_in": "r²SCAN", "starting_structure": "a calculated one from the Open Quantum Materials Database"}, "ground_state": {"method": "r²SCAN", "program": "dft", "energy_above_hull_meV_per_atom": 70, "magnetic_order": "none"}, "notes_on_the_results": {"notes": ["At Si6, a coarser mesh of k-points changes the gradient by 8%.", "By Löwdin's projections, Si1's p orbital along the axis of Vzz holds 0.94 electrons, and the two across it 0.89 each on average; Si2's p orbital along the axis of Vzz holds 0.90 electrons, and the two across it 0.95 each on average; Si5's p orbital along the axis of Vzz holds 0.97 electrons, and the two across it 0.88 each on average. These counts move charge from anions to cations, so they compare only between sites with like neighbours, and to about 0.03 electron. In our tests an imbalance of under 0.2 electron followed the gradient poorly.", "Where the asymmetry is near 1, Vzz's sign and axis say little.", "The remaining notes are on the crystal's structure and ground state.", "The ground state's Fermi level lies about 0.3 eV above a gap of about 0.8 eV, with 2 electrons between them for every 65 atoms."]}, "run_times": {"this_property": ["r²SCAN single point with electric field gradients, 2 runs (65 atoms): 23 s (54 k-points) and 25 s (5×5×5 k-mesh) on 16 vCPUs (AMD EPYC).", "r²SCAN single point (65 atoms, 256 k-points): 76 s on 16 vCPUs (AMD EPYC).", "Together these used 33 vCPU-minutes."]}}